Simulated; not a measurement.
{"formula": "Ti3AgN", "space_group": "Pm-3m", "property": "relaxed structure and formation energy", "method": {"name": "r²SCAN", "program": "dft", "known_error": "On compounds other than oxides and halides in our tests, it missed measured formation enthalpies by 0.06 eV per atom and volumes by 1.6% on average. Its competing phases and elements may have used any of our builds. Put on one zero, their energies agreed within 0.13 meV per atom in nine of ten, but about one magnetic run in fifty ended in another state."}, "notes": ["A learned potential took the relaxation's first steps, and DFT finished it. No distortion of lower symmetry was looked for, except any that an order of spins or orbitals brings, so the crystal may be unstable against one.", "The hull is built from a list of measured and predicted phases of these elements, in the same method. Most of those were relaxed by a learned potential and then loosely by DFT, which in a few left the potential's cell as it was.", "In our tests the cohesive energies of 22 transition metals missed by 0.4 eV per atom on average, and a compound carries its elements' errors in proportion.", "The states at the Fermi level are averaged over about 0.1 eV.", "The formation energy is relative to ω-Ti (lower in r²SCAN than its usual form), fcc Ag and N₂ molecules.", "Our list of phases has no other structure of this formula, so none was compared."], "caution": "Some of these results are doubtful; see the notes after them.", "structure": {"cell": {"a": 4.134}, "sites": [["Ti", "3c", 0, 0.5, 0.5], ["Ag", "1a", 0, 0, 0], ["N", "1b", 0.5, 0.5, 0.5]], "relaxed_in": "r²SCAN", "before_relaxation": {"source": "a calculated one, made by putting other elements into a structure from the Materials Project or the Crystallography Open Database and relaxing it with the learned potential PET-OMat", "space_group": "Pm-3m", "cell": {"a": 4.15}, "sites": [["Ti", "3c", 0, 0.5, 0.5], ["Ag", "1a", 0, 0, 0], ["N", "1b", 0.5, 0.5, 0.5]]}}, "values": {"formation_energy_eV_per_atom": -0.866, "energy_above_hull_meV_per_atom": 30, "cohesive_energy_eV_per_atom": 5.21, "band_gap_eV": 0.0, "states_at_fermi_level_per_eV_per_atom": 0.49, "unenhanced_sommerfeld_coefficient_mJ_per_K2_per_mol_of_atoms": 1.16, "density_g_per_cm3": 6.24, "volume_Å3_per_atom": 14.13, "magnetic_order": "antiferromagnetic", "kind_of_order_is_decided_in_this_method": true, "net_moment_μB_per_formula_unit": 0.0, "dimensions_of_bonding": 3, "is_polar": false, "nearest_neighbours_Å": {"Ti–N": 2.07, "Ti–Ag": 2.92}, "neighbours": {"Ti": "2 N at 2.07 Å (180° apart), 8 Ti at 2.92 Å and 4 Ag at 2.92 Å", "Ag": "12 Ti at 2.92 Å [cuboctahedron]", "N": "6 Ti at 2.07 Å [NTi₆ octahedron]"}, "lowest_mixture_of_other_formulas": [{"formula": "Ti2N", "space_group": "P4_2/mnm", "share_of_atoms": 0.6, "formation_energy_eV_per_atom": -1.458, "structure_is_from": "the Materials Project"}, {"formula": "TiAg", "space_group": "P4/nmm", "share_of_atoms": 0.4, "formation_energy_eV_per_atom": -0.054, "structure_is_from": "the Materials Project"}], "energy_above_that_mixture_meV_per_atom": 30}, "notes_on_the_results": {"notes": ["Only some starts reach its moments, and DFT often gives such a metal moments that the real one lacks, so this one's may not be real."]}, "run_times": {"relaxation_and_ground_state": ["The learned potential PET-MAD, first guess at the structure, which DFT may not use (5 atoms): 18 s on 4 vCPUs (Intel Xeon).", "r²SCAN single point, 15 runs: from 5 s (5 atoms, 500 k-points, light settings) to 25 s (10 atoms, 216 k-points, spin-polarised, light settings) on 4 vCPUs, summing to 2.7 min.", "r²SCAN single point (10 atoms, 9×9×9 k-mesh, spin-polarised): 3 s on one H100 GPU.", "r²SCAN relaxation (5 atoms, 9×9×9 k-mesh, spin-polarised, 5 steps): 15 s on 4 vCPUs (Intel Xeon Platinum 8488C).", "r²SCAN relaxation (10 atoms, 9×9×9 k-mesh, spin-polarised, 4 steps): 7 s on 16 vCPUs (AMD EPYC 9R45).", "r²SCAN single point with band energies (10 atoms, 9×9×9 k-mesh, bands at 162 k-points, spin-polarised): 38 s on 4 vCPUs (AMD EPYC 9R45).", "Together these used 17 vCPU-minutes and 3 s of an H100."]}}